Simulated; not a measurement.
{"formula": "CuAu6In3", "space_group": "R-3", "property": "relaxed structure and formation energy", "method": {"name": "r²SCAN", "program": "dft", "known_error": "On alloys and other crystals with few anions or none in our tests, it missed measured formation enthalpies by 0.05 eV per atom and volumes by 1.5% on average. Its competing phases and elements may have used any of our builds. Put on one zero, their energies agreed within 0.13 meV per atom in nine of ten, but about one magnetic run in fifty ended in another state."}, "notes": ["A learned potential took the relaxation's first steps, and DFT finished it. No distortion of lower symmetry was looked for, except any that an order of spins or orbitals brings, so the crystal may be unstable against one.", "The values with spin–orbit coupling rest on a further run, with no atom moved. All the others leave it out.", "The hull is built from a list of measured and predicted phases of these elements, in the same method. Most of those were relaxed by a learned potential and then loosely by DFT, which in a few left the potential's cell as it was.", "In our tests the cohesive energies of 22 transition metals missed by 0.4 eV per atom on average, and a compound carries its elements' errors in proportion.", "The states at the Fermi level are averaged over about 0.1 eV.", "A label such as Cu1 counts that element's sites, in the structure's order.", "The formation energy is relative to fcc Cu, fcc Au and tetragonal In.", "Our list of phases has no other structure of this formula, so none was compared."], "values": {"formation_energy_eV_per_atom": -0.149, "energy_above_hull_meV_per_atom": 33, "cohesive_energy_eV_per_atom": 3.31, "band_gap_eV": 0.0, "states_at_fermi_level_per_eV_per_atom": 0.31, "unenhanced_sommerfeld_coefficient_mJ_per_K2_per_mol_of_atoms": 0.73, "density_g_per_cm3": 13.96, "volume_Å3_per_atom": 18.91, "magnetic_order": "none", "formation_energy_with_spin_orbit_eV_per_atom": -0.154, "band_gap_with_spin_orbit_eV": 0.0, "states_at_fermi_level_with_spin_orbit_per_eV_per_atom": 0.31, "dimensions_of_bonding": 3, "is_polar": false, "nearest_neighbours_Å": {"Cu–Au": 2.6, "Au–In": 2.83}, "neighbours": {"Cu1": "6 Au at 2.60 Å and 6 In at 3.37 Å", "Cu2": "6 Au at 2.62 Å and 6 In at 3.27 Å", "Au1": "1 Cu at 2.60 Å, 5 In at 2.85 to 3.19 Å and 5 Au at 2.91 to 3.05 Å", "Au2": "1 Cu at 2.62 Å, 4 In at 2.83 to 3.02 Å and 6 Au at 2.90 to 3.05 Å", "In": "9 Au at 2.83 to 3.19 Å, 1 In at 3.15 Å and 2 Cu at 3.27 and 3.37 Å"}, "lowest_mixture_of_other_formulas": [{"formula": "AuIn", "space_group": "Cmcm", "share_of_atoms": 0.514, "formation_energy_eV_per_atom": -0.28, "structure_is_from": "our own calculations"}, {"formula": "CuAu2", "space_group": "I4/mmm", "share_of_atoms": 0.3, "formation_energy_eV_per_atom": -0.046, "structure_is_from": "Alexandria"}, {"formula": "Au10In3", "space_group": "P6_3/m", "share_of_atoms": 0.186, "formation_energy_eV_per_atom": -0.131, "structure_is_from": "the Materials Project"}], "energy_above_that_mixture_meV_per_atom": 33}, "structure": {"cell": {"a": 11.897, "c": 9.255}, "sites": [["Cu", "3a", 0, 0, 0], ["Cu", "3b", 0, 0, 0.5], ["Au", "18f", 0.0501, 0.228, 0.0871], ["Au", "18f", 0.0602, 0.2337, 0.4162], ["In", "18f", 0.0544, 0.2217, 0.7425]], "relaxed_in": "r²SCAN", "before_relaxation": {"source": "a calculated one from the Alexandria database", "space_group": "R-3", "cell": {"a": 12.127, "c": 9.25}, "sites": [["Cu", "3a", 0, 0, 0], ["Cu", "3b", 0, 0, 0.5], ["Au", "18f", 0.0503, 0.2295, 0.085], ["Au", "18f", 0.0594, 0.2341, 0.4164], ["In", "18f", 0.0527, 0.2198, 0.7441]]}}, "notes_on_the_results": {"notes": ["The relaxed crystal is itself among the listed phases, one from Alexandria.", "No lower state came from starting with parallel spins."]}, "run_times": {"relaxation_and_ground_state": ["The learned potential PET-MAD, first guess at the structure, which DFT may not use (20 atoms): 14 s on 4 vCPUs (AMD EPYC).", "r²SCAN single point, 5 runs (20 atoms): from 36 s (100 k-points, spin-polarised, light settings) to 79 s (3×3×3 k-mesh, spin-polarised) on 4 vCPUs, summing to 4.3 min.", "r²SCAN relaxation (20 atoms, 100 k-points, 5 steps): 4 s on one H100 GPU.", "r²SCAN single point with band energies (20 atoms, 162 k-points, bands at 136 k-points): 3.7 min on 4 vCPUs (Intel Xeon Platinum 8259CL).", "r²SCAN single point with density of states (20 atoms, 4×4×4 k-mesh, 8×8×8 k-mesh for the density of states): 72 s on 4 vCPUs (Intel Xeon 6975P-C).", "r²SCAN+SOC single point with density of states (20 atoms, 4×4×4 k-mesh, 8×8×8 k-mesh for the density of states): 6 s on one H100 GPU.", "Together these used 38 vCPU-minutes and 10 s of an H100."]}}